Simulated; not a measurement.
{"formula": "Y2O3", "space_group": "C2/m", "property": "point defect", "of": {"defect": "Zr on Y's site", "site": ["Y", "4i", 0.4671, 0, 0.1866]}, "method": {"name": "HSE06 supercell at one k-point, with the atoms held where r²SCAN left them after a search in PBEsol, and corrected for its size", "program": "VASP 6.6.1, with our DFT code for the band gap and the permittivities, and pydefect 0.10.1 for the correction", "known_error": "Twenty donors' levels were 0.13 eV from measured ones on average, but the eight deeper than 0.1 eV were 0.3 off and the worst 1.2."}, "notes": ["Where Zr has a partly filled d or f shell, its levels are less sure, since its structures and spins are r²SCAN's, and a hybrid too can misplace such a shell.", "Only the nearest neighbours are listed, so longer bonds may be left out.", "The remaining notes are on the crystal's structure and ground state.", "A real form can lie above another if it is made at high pressure or temperature. DFT can also misrank two forms, as r²SCAN puts rutile above anatase, and hcp Co above bcc.", "The gap in r²SCAN is typically 20 to 30% too narrow, by our tests."], "caution": "Some of these results are doubtful; see the notes after them.", "structure": {"cell": {"a": 13.947, "b": 3.489, "c": 8.613, "beta": 100.2}, "sites": [["Y", "4i", 0.1353, 0, 0.4875], ["Y", "4i", 0.1906, 0, 0.137], ["Y", "4i", 0.4671, 0, 0.1866], ["O", "2a", 0, 0, 0], ["O", "4i", 0.0291, 0, 0.6569], ["O", "4i", 0.2934, 0, 0.3767], ["O", "4i", 0.3254, 0, 0.0302], ["O", "4i", 0.3724, 0, 0.7177]], "relaxed_in": "r²SCAN", "starting_structure": "a calculated one from the Materials Project"}, "values": {"host_band_gap_eV": 5.61, "stable_charges": null, "transition_levels": [{"charges": "+1/0", "above_valence_band_eV": null, "below_conduction_band_eV": null}, {"charges": "0/-1", "above_valence_band_eV": null, "below_conduction_band_eV": null}]}, "ground_state": {"method": "r²SCAN", "program": "our DFT code", "energy_above_hull_meV_per_atom": 34, "magnetic_order": "none"}, "notes_on_the_results": {"notes": ["Charges from +1 to −1 were calculated, in a supercell of 75 atoms whose images lie 10.2 Å apart. There, at one mean-value k-point, away from Γ, VASP relaxed eleven defect structures with PBEsol, and then, with r²SCAN, the best at each charge that the defect held. A relaxation stops, often at its first step in the second functional, once it is predicted to gain under 4 meV more in the first or 8 meV in the second, and that gain is counted. One that runs out of steps may have up to 50 meV left. The size correction (after Kumagai and Oba) uses a static permittivity of 17 to 26 by axis. Of three sites it is on the one that is lowest at a charge of +1, by 0.26 and 0.35 eV in PBEsol. Its other charges were started only there, and on another site its levels may differ.", "VASP then ran HSE06 on four of the defect's structures and on the perfect cell, with the atoms held. Those are the states that were stable in r²SCAN or might become so, and the hybrid hasn't tested any other charge. The valence-band top is the perfect cell's highest level, moved by r²SCAN's step from its k-point to the true top, and the gap of 5.6 eV is HSE06's by our DFT code.", "As the Fermi level rises through the gap, the defect's charge seems to go from +1 to 0, then −1. (+1/0) isn't settled: at a charge of 0, the study in r²SCAN, with self-interaction taken out, traps its electron, and the hybrid binds it less than that study does, and by under 0.6 eV if at all, on a structure from that study. Whatever that state's energy, the charges +1 and −1 cross 5.21 eV above the valence-band top and 0.39 eV below the conduction-band bottom, so the donor level is at least that deep. (0/−1) isn't settled: at a charge of 0, the study in r²SCAN, with self-interaction taken out, traps its electron, and the hybrid binds it less than that study does, and by under 0.6 eV if at all, on a structure from that study. The charge of −1 may not be stable at all, since the state at a charge of 0 may lie lower.", "Counting from the valence-band top, the study from r²SCAN's energies, in the same gap, has (+1/0) at 4.61 eV. That study's energy at a charge of 0 isn't plain r²SCAN's, whose self-interaction tends to spread a carrier. The trapped electron's energy is taken from its orbital, as calculated in the same structure without that carrier.", "At a charge of +1, it has 6 O at 2.06 to 2.30 Å, where Y had 6 O at 2.19 to 2.47 Å. At a charge of −1, it has 6 O at 2.00 to 2.26 Å, where Y had 6 O at 2.19 to 2.47 Å.", "With self-interaction taken out, the study in r²SCAN traps an electron 0.99 eV from the conduction-band bottom, at a charge of 0. Methods can differ by half an eV or more on such a carrier, even on one structure.", "These further numbers aren't settled. A state at a charge of 0 isn't counted, since a carrier is bound less than in r²SCAN with its self-interaction taken out. If it is counted, then by HSE06's own states, at +1, 0 and −1, (+1/0) lies 0.55 eV below the conduction-band bottom, and (0/−1) lies 0.23 eV below the conduction-band bottom.", "No starting structure put a second electron into the first one's distortion, so a state with two may lie lower than any here, which would deepen its level or add one.", "HSE06 often makes so wide a gap too narrow, by a few tenths of an eV or, in the widest, by over 2 eV, so levels may lie further from one edge or both than is given, and one just inside the true gap may be missed.", "The remaining notes are on the crystal's structure and ground state.", "The crystal lies 34 meV per atom above another structure of this formula, a measured one (COD 1513300) in space group Ia-3."]}, "run_times": {"this_property": ["Our DFT code, r²SCAN single point (15 atoms, 60 k-points): 8 s on 4 vCPUs (AMD EPYC).", "Our DFT code, HSE06 single point with band energies (15 atoms, 36 k-points, bands at 3 k-points): 51 s on 16 vCPUs (AMD EPYC).", "Our DFT code, r²SCAN single point with band energies (15 atoms, 108 k-points, bands at 4 k-points): 9 s on 4 vCPUs (AMD EPYC).", "Our DFT code, r²SCAN DFPT Γ-point phonons, permittivity and Born charges with their ground state (15 atoms, 60 k-points, further k-points of its own for the field's response): 31 s on 16 vCPUs (Intel Xeon).", "pydefect, finite-size charge corrections, 19 runs: 2 to 3 s each on 4 vCPUs, summing to 41 s.", "Its runs, timed or not, include those on the perfect crystal, and the semilocal search for the defect's structures."]}}